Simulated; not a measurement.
{"formula": "CuRuO3F", "space_group": "P-1", "property": "magnetic ground state among collinear orders", "method": {"name": "r²SCAN+U (U = 3 eV on Cu)", "program": "dft", "known_error": "It can choose the wrong order, or give one to a crystal that really has none, and on three antiferromagnets of divalent Cu in our tests, r²SCAN with a U made the strongest coupling 1.3 to 1.9 times the measured one. Its competing phases and elements may have used any of our builds. Put on one zero, their energies agreed within 0.13 meV per atom in nine of ten, but about one magnetic run in fifty ended in another state."}, "notes": ["The moments are spins alone, and a site's is that within a sphere whose radius is about 0.4 of its atom's shortest bond. That holds only a third to three quarters of a 4d or 5d ion's spin.", "A label such as O3 counts that element's sites, in the structure's order.", "Where Cu is beyond divalent, the gap and the moments can be false: r²SCAN with a U gave both to LaCuO₃, whose films are paramagnetic metals (Wang et al., arXiv:2504.07369, 2025)."], "caution": "Some of these results are doubtful; see the notes after them.", "structure": {"cell": {"a": 3.778, "b": 6.376, "c": 6.448, "alpha": 65.89, "beta": 86.76, "gamma": 82.18}, "sites": [["Cu", "2i", 0.2142, 0.3521, 0.2022], ["Ru", "2i", 0.2419, 0.1544, 0.7992], ["O", "2i", 0.1933, 0.4026, 0.8878], ["O", "2i", 0.2476, 0.9151, 0.141], ["O", "2i", 0.2312, 0.3258, 0.5021], ["F", "2i", 0.3297, 0.86, 0.7372]], "relaxed_in": "r²SCAN+U (U = 3 eV on Cu)", "starting_structure": "a calculated one from the Open Quantum Materials Database"}, "values": {"magnetic_order": "antiferromagnetic", "kind_of_order_is_decided_in_this_method": true, "net_moment_μB_per_formula_unit": 0.0, "site_moments_μB": {"Cu": [0.68, -0.68], "Ru": [1.13, -1.13], "O3": [0.51, -0.51], "F": [0.03, -0.03]}, "list_of_orders": [{"order": "the ground state's order (spins opposed in none of the Cu–Cu pairs at 2.94 Å, none of the Ru–Ru pairs at 3.11 Å, all at 3.17 Å, none of the Cu–Ru pairs at 3.54 Å, all at 3.56 Å and all of the Ru–Ru pairs at 3.82 Å)", "energy_meV_per_magnetic_atom": -91}, {"order": "spins opposed in none of the Cu–Cu pairs at 2.94 Å, all of the Ru–Ru pairs at 3.11 Å, none at 3.17 Å, none of the Cu–Ru pairs at 3.54 Å, none at 3.56 Å and all of the Ru–Ru pairs at 3.82 Å", "energy_meV_per_magnetic_atom": -86}, {"order": "spins opposed in all of the Cu–Cu pairs at 2.94 Å, all of the Ru–Ru pairs at 3.11 Å, none at 3.17 Å, none of the Cu–Ru pairs at 3.54 Å, all at 3.56 Å and all of the Ru–Ru pairs at 3.82 Å", "energy_meV_per_magnetic_atom": -83}, {"order": "spins opposed in none of the Cu–Cu pairs at 2.94 Å, none of the Ru–Ru pairs at 3.11 Å, all at 3.17 Å, all of the Cu–Ru pairs at 3.54 Å, all at 3.56 Å and all of the Ru–Ru pairs at 3.82 Å", "energy_meV_per_magnetic_atom": -74}, {"order": "Cu opposed to Ru (spins opposed in none of the Cu–Cu pairs at 2.94 Å, none of the Ru–Ru pairs at 3.11 Å, none at 3.17 Å, all of the Cu–Ru pairs at 3.54 Å, all at 3.56 Å and none of the Ru–Ru pairs at 3.82 Å)", "energy_meV_per_magnetic_atom": -50}, {"order": "parallel spins", "energy_meV_per_magnetic_atom": 0}]}, "ground_state": {"method": "r²SCAN+U", "program": "dft", "energy_above_hull_meV_per_atom": 81}, "notes_on_the_results": {"notes": ["By their coarse meshes of k-points, the list's energies can be several meV off.", "Spins are parallel out to 3.12 Å, and opposed in all of the Ru–Ru pairs at 3.19 Å and in all of the Cu–Ru pairs at 3.31 Å. The spins form (−1 1 1) layers 1.1 to 1.8 Å apart, two up and two down. The pairs that O bridges at over 140° are Cu–O–Ru at 3.53 Å (150°), all parallel; and Ru–O–Ru at 3.78 Å (153°), all opposed.", "This is the lowest state found from 35 collinear starts. The list's distances and energies, per Cu or Ru atom, are from rougher runs with fewer k-points, on the structure relaxed from parallel spins. With the two compared states relaxed and with the full k-points, this state lies 102 meV per Cu or Ru atom below parallel spins. The list leaves out further states, from −77 up. In the list, the state at 0 is a metal.", "The electrons with a U may settle in several states, and this is the lowest that a search found in this cell.", "The crystal has moments on Ru, which has no U, and in our tests on such compounds the gap in r²SCAN+U was typically a third of HSE06's.", "The ground state leaves out spin–orbit coupling, which is strong on Ru, and can change or remove the moments, and with them the order and any gap."]}}